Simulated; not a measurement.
{"formula": "BiNiAtO6", "space_group": "P-31c", "property": "refractive index and optical absorption", "method": {"name": "r²SCAN+U by independent particles, moved to HSE06's gap, without excitons, local fields, phonons or spin–orbit coupling", "program": "dft", "known_error": "We have no test on magnets, and in our tests on 54 other crystals with direct gaps over 1.2 eV, it missed the refractive index measured below the gap by 3% on average."}, "notes": ["HSE06 can hold up moments and open a false gap in a compound that is really a metal, as many with one d electron or a mixed valence are.", "The onsets share the error of HSE06's gap. In our tests on 44 magnetic insulators of 3d metals, HSE06 missed the measured gap, mostly an edge of absorption, by 0.7 eV on average, and was usually too wide.", "The remaining notes are on the crystal's structure and ground state.", "Nearly all the compounds of At from which the hull is built are copies of like elements' compounds, so a missing competing phase is likelier than usual.", "Spin–orbit coupling, left out unless a result names it, is strong in At. In our r²SCAN tests it raised four astatides' formation energies by 0.2 eV per At atom, lowered KAtF₄'s by as much, and narrowed the astatides' gaps by up to 0.9 eV.", "In our tests on oxides of divalent Mn or Ni, the gap in r²SCAN with a U was mostly too narrow, by up to 1.8 eV.", "r²SCAN+U can choose the wrong magnetic order, or give one to a crystal that really has none."], "caution": "Some of these results are doubtful; see the notes after them.", "structure": {"cell": {"a": 5.309, "c": 9.983}, "sites": [["Bi", "2b", 0, 0, 0], ["Ni", "2c", "1/3", "2/3", 0.25], ["At", "2d", "2/3", "1/3", 0.25], ["O", "12i", 0.0062, 0.3645, 0.6384]], "relaxed_in": "r²SCAN+U (U = 2.4 eV on Ni)", "starting_structure": "a guess, made by putting other elements into another crystal's structure, with its cell estimated from like compounds, by learned potentials and a fit to DFT's volumes"}, "values": {"refractive_index_at_long_wavelengths": 2.65, "electronic_permittivity": 7.01, "refractive_index_at_589_nm": 2.29, "refractive_index_at_589_nm_by_polarisation": {"across c": 2.3, "along c": 2.33}, "birefringence_at_long_wavelengths": 0.029, "birefringence_at_589_nm": 0.196, "abbe_number": null, "onset_of_direct_absorption_at_1_per_μm_eV": 1.39, "onset_above_band_gap_eV": 0.19, "onset_of_direct_absorption_at_10_per_μm_eV": 1.54, "direct_absorption_at_589_nm_per_μm": 22, "efficiency_of_an_ideal_solar_cell_0.5_μm_thick_by_direct_absorption_percent": 27.4}, "ground_state": {"method": "r²SCAN+U", "program": "dft", "energy_above_hull_meV_per_atom": 83, "magnetic_order": "antiferromagnetic"}, "notes_on_the_results": {"notes": ["Every transition is moved up by 0.70 eV, which makes the least direct gap 1.39 eV, as in HSE06. The band gap in HSE06 is 1.19 eV, and without phonons nothing is absorbed between the two.", "The transition across r²SCAN+U's least direct gap is weak: its Kane energy 2|p|²/m is 0.24 eV, as a mean over polarisations (0.36 across c and 0.00 along c). No transition at that point up to 3.0 eV higher has a mean Kane energy of 1 eV.", "Some polarisation reaches 1 per μm at 1.39 eV, and at 1.51 eV all of them do, a spread of 0.12 eV. By axis, it is first reached at 1.39 eV across c and 1.51 eV along c.", "Up to 8 eV, the mean ε₂, smoothed by 0.1 eV, has a peak of 5.9 at 1.9 eV.", "Light of 589 nm lies above the direct gap, so the index there is the real part of a complex one, which we haven't tested and which can change fast with the wavelength. The mean index doesn't rise from 656 nm to 486, where it is 2.84 and 2.25, so it has no Abbe number.", "Sunlight (AM1.5G) offers 40.3 mA/cm² above the band gap of 1.19 eV, of which a film 500 nm thick on a mirror, with no reflection at its front, absorbs 33.3 by direct transitions. With only the radiative loss of a perfect absorber with that gap, a film's efficiency would be 27.4%. That is as uncertain as the absorption near the edge.", "The shift exceeds the gap that it corrects, so the strength of the absorption near the edge is uncertain. Where that absorption is strong, the index is uncertain too, even at long wavelengths. In a magnet one shift for all transitions is crude, and those within an ion's own shell, which colour many such crystals, are missing. If p, d or f levels of Bi and At form a band edge, spin–orbit coupling mixes them, which can brighten a weak or forbidden transition, though not one that parity forbids, and can shrink the spread between polarisations.", "The order of its spins splits polarisations that the given structure makes alike, so the spread of the onsets is unsure, and the birefringence may owe something to that order.", "The remaining notes are on the crystal's structure and ground state.", "The ground state's band edges weren't searched for again with spin–orbit coupling, so its gap with that may be too wide."]}, "run_times": {"this_property": ["HSE06 single point with band energies (36 atoms, 16 k-points, bands at 9 k-points, spin-polarised): 3.2 min on 32 vCPUs (Intel Xeon).", "r²SCAN+U single point with independent-particle optics, 2 runs (36 atoms, 96 k-points, spin-polarised): 1.7 min (1 k-point for the optics, 66 empty bands) and 2.4 h (126 empty bands, k·p interpolation between the k-points) on 16 vCPUs (Intel Xeon).", "Together these used 40 vCPU-hours."]}}